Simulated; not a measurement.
{"formula": "In6Se7", "space_group": "P2_1/m", "property": "point defect", "of": {"defect": "Br on Se's site", "site": ["Se", "2e", 0.8303, 0.25, 0.9674]}, "method": {"name": "HSE06 supercell at one k-point, with the atoms held where r²SCAN+rVV10 left them after a search in PBEsol, and corrected for its size", "program": "VASP 6.6.1, with our DFT code for the band gap and the permittivities, and pydefect 0.10.1 for the correction", "known_error": "Twenty donors' levels were 0.13 eV from measured ones on average, but the eight deeper than 0.1 eV were 0.3 off and the worst 1.2; those tests had no host whose gap r²SCAN closes."}, "notes": ["A shallow level's depth isn't the hybrid's own, since the model takes its mass and permittivity from the study in r²SCAN."], "caution": "Some of these results are doubtful; see the notes after them.", "values": {"host_band_gap_eV": 0.31, "stable_charges": [1, 0], "further_charges_may_be_stable": true, "transition_levels": [{"charges": "+1/0", "above_valence_band_eV": 0.31, "below_conduction_band_eV": 0.0, "kind": "shallow donor"}]}, "structure": {"cell": {"a": 9.465, "b": 4.065, "c": 17.705, "beta": 100.79}, "sites": [["In", "2e", 0.0172, 0.25, 0.1048], ["In", "2e", 0.0679, 0.25, 0.6253], ["In", "2e", 0.328, 0.25, 0.967], ["In", "2e", 0.4709, 0.25, 0.7725], ["In", "2e", 0.6471, 0.25, 0.4529], ["In", "2e", 0.8187, 0.25, 0.6873], ["Se", "2e", 0.1218, 0.25, 0.8412], ["Se", "2e", 0.1637, 0.25, 0.4938], ["Se", "2e", 0.2429, 0.25, 0.2262], ["Se", "2e", 0.5307, 0.25, 0.0933], ["Se", "2e", 0.5559, 0.25, 0.5926], ["Se", "2e", 0.7539, 0.25, 0.3192], ["Se", "2e", 0.8303, 0.25, 0.9674]], "relaxed_in": "r²SCAN+rVV10", "starting_structure": "a calculated one from the Materials Project"}, "ground_state": {"method": "r²SCAN+rVV10", "program": "our DFT code", "energy_above_hull_meV_per_atom": 16, "magnetic_order": "none"}, "notes_on_the_results": {"notes": ["Charges from +1 to −3 were calculated, in a supercell of 78 atoms whose images lie 9.5 Å apart. There, at one mean-value k-point, away from Γ, VASP relaxed 19 defect structures with PBEsol, and then, with r²SCAN+rVV10, the best at each charge that the defect held. A relaxation stops, often at its first step in the second functional, once it is predicted to gain under 4 meV more in the first or 8 meV in the second, and that gain is counted. One that runs out of steps may have up to 50 meV left. The size correction (after Kumagai and Oba) uses a static permittivity of 24 to 55 by axis, from our DFT code's perturbation theory with r²SCAN. That functional gives this crystal a direct gap of only 0.06 eV, so the permittivity is a rough one, from a coarse k-mesh that avoids the points of high symmetry. Of three sites it is on the one that is lowest at a charge of +1, by 0.02 and 0.29 eV in PBEsol. Its other charges were started only there, and on another site its levels may differ. Of the seven sites that Se has, only three were calculated.", "VASP then ran HSE06 on two of the defect's structures and on the perfect cell, with the atoms held. Those are the states that were stable in r²SCAN or might become so, and the hybrid hasn't tested any other charge. The valence-band top is the perfect cell's highest level, moved by r²SCAN's step from its k-point to the true top, and the gap of 0.3 eV is HSE06's by our DFT code.", "As the Fermi level rises through the gap, the defect's charge goes from +1 to 0. (+1/0) is shallow: no deeper state of its electron was found, and a hydrogen-like model with a calculated band mass of 0.28 free-electron masses binds it by under 0.01 eV. No negative state was found to be stable in the gap.", "Counting from the valence-band top, the study from r²SCAN+rVV10's energies, in the same gap, has (+1/0) shallow, under 0.01 eV from the conduction-band bottom by a hydrogen-like model.", "At a charge of +1, it has 5 In at 3.03 to 3.07 Å, where Se had 5 In at 2.73 to 2.92 Å.", "At a charge of −1 the extra electrons spread widely from each of the search's usual starting structures that settled in PBEsol, whose conduction band lies too low. So four distorted starting structures were relaxed again at a k-point where that band lies 0.38 eV higher. None gave a settled structure with those electrons localised in the gap. A DX centre isn't ruled out.", "With so narrow a gap in r²SCAN the bands are far from parabolic, so the band mass is rough, and so is a shallow level's depth. Only the nearest neighbours are listed, so longer bonds may be left out.", "In r²SCAN+rVV10 the crystal's bands meet or nearly do, so its step to the valence-band top is rough.", "The remaining notes are on the crystal's structure and ground state.", "The ground state's bands, in r²SCAN+rVV10, touch or overlap only slightly, and that functional can close a real gap."]}, "run_times": {"this_property": ["Our DFT code, r²SCAN single point (26 atoms, 16 k-points): 12 s on 4 vCPUs (AMD EPYC 9R05).", "Our DFT code, r²SCAN single point (26 atoms, 60 k-points): 17 s on 16 vCPUs (AMD EPYC).", "Our DFT code, r²SCAN single point with band energies, 4 runs (26 atoms): from 14 s (36 k-points, bands at 22 k-points) to 46 s (36 k-points, bands at 113 k-points) on 16 vCPUs (AMD EPYC), summing to 98 s.", "Our DFT code, HSE06 single point with band energies, 2 runs (26 atoms, 18 k-points): 5.1 min (bands at 5 k-points) and 6.7 min (bands at 2 k-points) on 32 vCPUs (AMD EPYC).", "Our DFT code, r²SCAN DFPT permittivity and Born charges with their ground state (26 atoms, 18 k-points): 13 min on 16 vCPUs (AMD EPYC).", "Our DFT code, r²SCAN DFPT Γ-point phonons with their ground state (26 atoms, 18 k-points): 97 min on 16 vCPUs (AMD EPYC).", "pydefect, finite-size charge corrections, 19 runs: 2 to 4 s each on 4 vCPUs (AMD EPYC), summing to 47 s.", "Its runs, timed or not, include those on the perfect crystal, and the semilocal search for the defect's structures."]}}